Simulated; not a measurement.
{"formula": "Y2PuN3", "space_group": "C2/m", "property": "relaxed structure and formation energy", "method": {"name": "r²SCAN", "program": "dft", "known_error": "On compounds of Pa to Cm in our tests, with or without rVV10, it missed over 50 measured formation enthalpies by 0.07 to 0.08 eV per atom and 147 volumes by 2.2% on average."}, "notes": ["A learned potential took the relaxation's first steps, and DFT finished it. No distortion of lower symmetry was looked for, except any that an order of spins or orbitals brings, so the crystal may be unstable against one.", "The values with spin–orbit coupling rest on a further run, with no atom moved and the spins started along c. All the others leave it out. With Pa to Cm we haven't tested the coupling's effect on the formation energy against measurement, and it can differ much between functionals and between programs.", "The hull is built from a list of measured and predicted phases of these elements, in the same method. Most of those were relaxed by a learned potential and then loosely by DFT, which in a few left the potential's cell as it was.", "In our tests the cohesive energies of 22 transition metals missed by 0.4 eV per atom on average, and a compound carries its elements' errors in proportion.", "In our tests the cohesive energies of Th to Cm missed by up to 1 eV per atom.", "The density takes Pu's mass number as 244.", "The states at the Fermi level are averaged over about 0.1 eV.", "A label such as Y1 counts that element's sites, in the structure's order.", "Our list of phases has no other structure of this formula, so none was compared.", "A partly filled 5f shell has several states in r²SCAN, and a calculation can end in one that is up to 0.1 eV per atom above the lowest, with another gap and another ranking of the magnetic orders. In our tests, r²SCAN's volumes for metals with moments on plutonium ran from 6% too small to 10% too large.", "The moments on plutonium are the spins alone, without the orbital moment, which opposes the spin and is usually as large or larger. The real moments on plutonium, and their order, may be quite different, and in many such metals they vanish. With five 5f electrons plutonium's real moment is about 1 μB at most, and with six it is zero, so a larger spin here doesn't mean a larger real moment.", "Plutonium has no stable isotope, so this crystal is radioactive.", "DFT can miss strong correlation in the 5f bands of plutonium, so the real states at the Fermi level may be quite different.", "r²SCAN can give a metal moments that are too large, or that the real one lacks, and can choose the wrong order."], "structure": {"cell": {"a": 6.006, "b": 10.403, "c": 6.038, "beta": 109.36}, "sites": [["Y", "2a", 0, 0, 0], ["Y", "2d", 0, 0.5, 0.5], ["Y", "4g", 0, 0.3333, 0], ["Pu", "4h", 0, 0.1666, 0.5], ["N", "4i", 0.2479, 0, 0.7506], ["N", "8j", 0.2492, 0.168, 0.2517]], "relaxed_in": "r²SCAN", "before_relaxation": {"source": "a calculated one from the Alexandria database", "space_group": "C2/m", "cell": {"a": 6.027, "b": 10.438, "c": 6.003, "beta": 109.52}, "sites": [["Y", "2a", 0, 0, 0], ["Y", "2d", 0, 0.5, 0.5], ["Y", "4g", 0, 0.3342, 0], ["Pu", "4h", 0, 0.1667, 0.5], ["N", "4i", 0.2425, 0, 0.7451], ["N", "8j", 0.2492, 0.17, 0.2584]]}}, "values": {"formation_energy_eV_per_atom": -1.812, "energy_above_hull_meV_per_atom": 21, "cohesive_energy_eV_per_atom": 6.12, "band_gap_eV": 0.0, "states_at_fermi_level_per_eV_per_atom": 0.46, "unenhanced_sommerfeld_coefficient_mJ_per_K2_per_mol_of_atoms": 1.08, "density_g_per_cm3": 8.66, "volume_Å3_per_atom": 14.83, "magnetic_order": "antiferromagnetic", "kind_of_order_is_decided_in_this_method": true, "net_moment_μB_per_formula_unit": 0.0, "formation_energy_with_spin_orbit_eV_per_atom": -1.829, "band_gap_with_spin_orbit_eV": 0.0, "states_at_fermi_level_with_spin_orbit_per_eV_per_atom": 0.47, "dimensions_of_bonding": 3, "is_polar": false, "nearest_neighbours_Å": {"Pu–N": 2.44, "Y–N": 2.44}, "neighbours": {"Y1": "6 N (2 at 2.44 and 4 at 2.47 Å), 8 Y (6 at 3.47 and 2 at 3.48 Å) and 4 Pu at 3.48 Å [YN₆ octahedron]", "Y2": "6 N (4 at 2.46 and 2 at 2.47 Å), 6 Pu at 3.47 Å and 6 Y at 3.48 Å [YN₆ octahedron]", "Y3": "6 N (2 at 2.45, 2 at 2.46 and 2 at 2.47 Å), 8 Y (6 at 3.47 and 2 at 3.48 Å) and 4 Pu at 3.48 Å [YN₆ octahedron]", "Pu": "6 N (2 at 2.44 and 4 at 2.45 Å), 3 Pu at 3.47 Å and 9 Y (3 at 3.47 and 6 at 3.48 Å) [PuN₆ octahedron]", "N1": "4 Y (1 at 2.44, 2 at 2.46 and 1 at 2.47 Å) and 2 Pu at 2.45 Å", "N2": "2 Pu at 2.44 and 2.45 Å and 4 Y (1 at 2.45, 1 at 2.46 and 2 at 2.47 Å)"}, "lowest_mixture_of_other_formulas": [{"formula": "YN", "space_group": "Fm-3m", "share_of_atoms": 0.556, "formation_energy_eV_per_atom": -1.959, "structure_is_from": "the Materials Project"}, {"formula": "YPu3N4", "space_group": "Cmmm", "share_of_atoms": 0.444, "formation_energy_eV_per_atom": -1.674, "structure_is_from": "Alexandria"}], "energy_above_that_mixture_meV_per_atom": 21}, "notes_on_the_results": {"notes": ["Through their 6 N, Y1 and Y3 each share edges with 8 Y and 4 Pu, and corners with 2 Y (Y–N–Y 179 to 180°) and 4 Pu. Through its 6 N, Y2 shares edges with 6 Y and 6 Pu, and corners with 6 Y (Y–N–Y 179 to 180°). Through its 6 N, Pu shares edges with 9 Y and 3 Pu, and corners with 6 Y.", "The formation energy is relative to hcp Y (ferromagnetic in r²SCAN, unlike the real metal; the moments lower that metal by about 40 meV per Y atom), distorted δ-Pu (not its usual form, antiferromagnetic in r²SCAN, unlike the real metal) and N₂ molecules."]}, "run_times": {"relaxation_and_ground_state": ["The learned potential PET-OMat, first guess at the structure, which DFT may not use (12 atoms): 11 s on 4 vCPUs (AMD EPYC).", "r²SCAN single point (12 atoms, 4×4×4 k-mesh, spin-polarised): 53 s on 4 vCPUs (Intel Xeon).", "r²SCAN single point, 15 runs (spin-polarised): from 40 s (12 atoms, 192 k-points, light settings) to 4.5 min (24 atoms, 96 k-points, light settings) on 16 vCPUs (Intel Xeon), summing to 24 min.", "r²SCAN relaxation, 2 runs (spin-polarised): 2.5 min (24 atoms, 108 k-points, 5 steps) and 4.4 min (12 atoms, 240 k-points, 6 steps) on 16 vCPUs (Intel Xeon).", "r²SCAN single point with band energies (24 atoms, 256 k-points, bands at 220 k-points, spin-polarised): 4.1 min on 16 vCPUs (Intel Xeon).", "r²SCAN single point with density of states (24 atoms, 75 k-points, 600-point k-mesh for the density of states, spin-polarised): 1.8 min on 16 vCPUs (Intel Xeon).", "r²SCAN+SOC single point with density of states (24 atoms, 75 k-points, 600-point k-mesh for the density of states): 28 min on 16 vCPUs (Intel Xeon).", "Together these used 17 vCPU-hours."]}}